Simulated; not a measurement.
{"formula": "Ba(IO3)2·H2O", "space_group": "C2/c", "property": "a first look at the mean thermal expansion and, from orthorhombic up, each axis's", "method": {"name": "quasi-harmonic phonons in a learned potential, starting from the crystal as relaxed in r²SCAN", "program": "the learned potential PET-MAD", "settings": {"potential": "PET-MAD"}, "in_general": "The potential, not DFT, relaxes the crystal, whose phonons are calculated with it pulled and pushed. Grüneisen's relation gives the expansion, at the volume of 0 K. A potential's phonons can change erratically with strain. Which axis expands most is often wrong. The potential gives the forces and stresses. Our own scripts relax the crystal and take its compliance and force constants by finite differences, phonopy interpolates those, and the scripts sum over the modes."}, "caution": "Some of these results are doubtful; see the notes after them.", "values": {"mean_linear_thermal_expansion_at_300_K_by_a_learned_potential_in_10⁻⁶/K": null, "mean_linear_thermal_expansion_from_300_to_1000_K_by_a_learned_potential_in_10⁻⁶/K": null, "mean_Grüneisen_parameter_at_300_K_by_a_learned_potential": null, "thermal_pressure_coefficient_at_300_K_by_a_learned_potential_in_MPa/K": null, "Reuss_bulk_modulus_at_300_K_by_a_learned_potential_in_GPa": null, "heat_capacity_at_constant_pressure_at_300_K_by_a_learned_potential_in_J/(K·mol_of_atoms)": null, "thermal_expansion_along_a_at_300_K_by_a_learned_potential_in_10⁻⁶/K": null, "thermal_expansion_along_b_at_300_K_by_a_learned_potential_in_10⁻⁶/K": null, "thermal_expansion_along_c_at_300_K_by_a_learned_potential_in_10⁻⁶/K": null}, "structure": {"cell": {"a": 13.22, "b": 8.024, "c": 9.031, "beta": 131.3}, "sites": [["Ba", "4e", 0, 0.14, 0.25], ["H", "8f", 0.033, 0.2647, 0.8625], ["I", "8f", 0.1861, 0.4641, 0.6961], ["O", "4e", 0, 0.8045, 0.25], ["O", "8f", 0.0871, 0.3444, 0.0926], ["O", "8f", 0.1467, 0.0493, 0.6335], ["O", "8f", 0.1847, 0.4076, 0.5007]], "relaxed_in": "r²SCAN", "starting_structure": "a measured one from the Crystallography Open Database"}, "notes_on_the_results": {"notes": ["Thermal expansion, quasi-harmonic to first order, in the learned potential PET-MAD, which learned r²SCAN: not settled, since on a structure that the potential relaxed and DFT didn't, the crystal's phonons, averaged over its pulls and pushes, have an imaginary mode of 29i cm⁻¹ at q = (0.99, 0.09, 0.01), which has 59% of its kinetic energy on O. It may be unstable, or turn so under a slight strain, but a potential can also invent such a mode. Here q is in the reciprocal axes of the conventional cell."]}, "run_times": {"this_calculation": ["The learned potential PET-MAD, relaxation (24 atoms): 16 s on 4 vCPUs (Intel Xeon).", "The learned potential PET-MAD, relaxation, and quasi-harmonic phonons in supercells (24-atom unit cell): 2.5 min on 4 vCPUs (Intel Xeon).", "Together these used 11 vCPU-minutes."]}}